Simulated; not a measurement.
{"property": "migration barrier of a dopant or an impurity", "host": "AlAs", "host_structure": "zinc-blende", "guest": "Zn", "defect": "interstitial Zn", "charge": 0, "unpaired_electrons": 0, "choice_of_charge": "A rough first look in r²SCAN tried the charges +2 and 0. This one was taken as the lowest of those over part of the gap. It needn't be the stable one at a given Fermi level.", "definition": "The highest point of the lowest path that was found on which the guest can travel without end in at least one direction, counted from the defect's lowest form (a form is a relaxed local minimum), at a fixed charge and spin. As for diffusion in equilibrium, the path needn't pass through that form, though a guest that starts there has to get out of it first. The guest may take a host atom's site while that atom stays beside it (within 3.3 Å for the lowest form, unless the path has a lower one, and about 4.7 Å on the way, or 0.3 Å more in the larger cell). It leaves out the energy to form the defect, and any trapping at others.", "method": "Plane-wave PAW DFT in our DFT code, on the host's r²SCAN lattice, with the supercell fixed and all atoms free. Forms were relaxed from many starts and joined by climbing-image elastic bands, in r²SCAN at 420 eV, in 64 sites with 2×2×2 k-points. The search then went on from its low forms and hops in 216 sites with one mean-value k-point. In all it took 133 relaxations and 81 bands in r²SCAN. r²SCAN's barrier is from single points on the deciding structures, at 520 eV with 2×2×2 k-points. HSE06's adds to each of those the change from r²SCAN to HSE06 in the 64-site cell, where both relaxed the forms and the bands. HSE06 had no search of its own. The barrier has no spin polarisation. Single points at 420 eV, with the searches' k-points, then tested the lowest form and the highest saddle against r²SCAN's triplet and, if that lay under 2.5 eV above, against a start with opposite spins. Warnings about magnetism can come from those. There is no zero-point, thermal, spin–orbit or added dispersion term.", "known_errors": "Against measured barriers of interstitials, r²SCAN missed 13 in covalent semiconductors, mostly silicon, by 0.11 eV on average (at worst 0.75 too low); 5 of H, Li and He in TiO₂, SnO₂ and In₂O₃ by 0.42 eV on average (at worst 1.15 too low); and 10 loosely measured ones, most in nitrides, by 0.43 eV on average (at worst 1.15 too low). HSE06 did about as well. None was of a halogen or in HfO₂, ZrO₂ or Al₂O₃, and a measured barrier can include trapping or be along a harder direction. The search can miss a lower form or path. A second one, with other random starts and twice the effort, moved 3 of 97 barriers by over 0.1 eV. VASP, on the same structures, came within 0.02 eV of 18 r²SCAN barriers of closed-shell defects in hosts with a gap, on average, and 0.11 at worst.", "migration_barrier_eV": {"r2SCAN": 1.04, "HSE06": 0.97}, "r2SCAN_barrier_is_for_travel": "in all three dimensions, to within about 0.05 eV", "directions": {"about": "These are r²SCAN's as relaxed, and those by extent count from form A. Directions and planes are in the conventional cell, and stand for their equivalents, which together may span more dimensions than one path does. All but the lowest had a lighter search, and so are upper bounds.", "r2SCAN_barriers_by_extent_of_travel_eV": {"in all three dimensions": 1.06}}, "path": {"about": "Structures and energies here are r²SCAN's as relaxed, before the final single points, and energies count from form A. A letter stands for all of a form's copies by symmetry, and a hop may be taken either way. Up to five of the lowest forms are listed, with those on the path. Other atoms than those named may lie well off their sites.", "forms": {"A": {"r2SCAN_energy_eV": 0.0, "is": "Zn between the sites. Nearest to the guest are 4 Al at 2.54 to 2.55 Å and 6 As at 2.88 to 2.90 Å."}, "B": {"r2SCAN_energy_eV": 0.28, "is": "Zn 0.4 Å from a site of Al, with a displaced Al atom 2.5 Å from it. Nearest to the guest are 1 As at 2.31 Å, 1 Al at 2.45 Å and 3 As at 2.63 to 2.64 Å."}, "C": {"r2SCAN_energy_eV": 0.73, "is": "Zn between the sites. Nearest to the guest are 4 As at 2.59 to 2.60 Å and 6 Al at 2.78 to 2.94 Å."}, "D": {"r2SCAN_energy_eV": 1.14, "is": "Zn 0.8 Å from a site of As, with a displaced As atom 2.2 Å from it. Nearest to the guest are 1 As at 2.25 Å and 1 Al at 2.27 Å."}, "E": {"r2SCAN_energy_eV": 1.17, "is": "Zn on a site of Al, with a displaced Al atom 2.8 Å from it. Nearest to the guest are 4 As at 2.42 to 2.59 Å and 1 Al at 2.81 Å."}}, "hops": [{"hop": 1, "between": ["A", "C"], "largest_moves": "Zn by 2.5 Å", "r2SCAN_energies_along_it_eV": [0.0, 0.19, 0.73, 1.06, 0.81, 0.78], "is_the_highest": true}], "a_sequence_of_hops_that_repeats": [1, 1], "at_the_highest_saddle": "Nearest to the guest are 3 Al at 2.50 to 2.52 Å and 3 As at 2.53 to 2.56 Å.", "in_HSE06": "Its value is from another path than this one, which comes close in r²SCAN."}, "other_spins_with_energies_over_this_lowest_form": [{"unpaired_electrons": 2, "lowest_form_eV": {"r2SCAN_in_the_smaller_cell": 0.93}, "top_of_its_path_eV": {"r2SCAN_in_the_smaller_cell": 1.36}}], "r2SCAN_as_relaxed_by_sites_in_the_supercell_eV": {"64": 1.08, "216": 1.05, "64, for the larger cell's form and saddle": 1.08}, "structures": {"about": "The cells are the host's r²SCAN ones. The atoms are those within 4.5 Å of the guest, in Å from it, as r²SCAN relaxed them. The saddle needn't lie beside the lowest form.", "space_group": "F-43m (216)", "conventional_cell_ang": [[5.678, 0.0, 0.0], [0.0, 5.678, 0.0], [0.0, 0.0, 5.678]], "supercell_ang": [[0.0, 0.0, 17.034], [17.034, 0.0, 0.0], [0.0, 17.034, 0.0]], "lowest_form": ["Zn 0.00 0.00 0.00", "Al 1.48 -1.46 1.46", "Al 1.47 1.47 -1.47", "Al -1.47 -1.46 -1.48", "Al -1.46 1.48 1.46", "As 0.01 -2.88 -0.01", "As 0.01 0.01 2.89", "As -2.89 0.01 -0.01", "As 2.90 0.01 0.00", "As 0.00 0.01 -2.90", "As 0.00 2.90 0.00"], "highest_saddle": ["Zn 0.00 0.00 0.00", "Al 0.48 2.40 -0.48", "Al -2.42 -0.49 -0.50", "Al 0.50 -0.49 2.42", "As -1.03 -2.07 1.03", "As -1.05 1.03 -2.09", "As 2.09 1.03 1.05", "As 1.82 -1.82 -1.82", "Al 0.43 -0.44 -3.37", "Al 3.38 -0.44 -0.43", "Al 0.45 -3.37 -0.44", "As -0.94 3.79 0.94", "As -3.79 0.94 0.94", "As -0.94 0.94 3.79", "Al -2.34 2.34 2.34"]}, "warnings_in_any_run_including_those_set_aside": {"cutoff_below_recommended": "The cutoff of 420 eV is below the recommended 500 eV.", "neb_end_point": "The last end point has a residual force of 0.123 eV/Å, so the barrier from this end point is underestimated.", "lost_moment": "An atom or the cell lost its initial magnetic moment.", "changed_spin": "The magnetic moment of an atom or the cell changed by 0.2 Bohr magnetons between two SCF runs.", "barrier_in_doubt": "The path is highest at an end point, so it has no barrier, to the accuracy of force_tolerance.", "neb_electronic_states": "The barrier may be based on energies from two different electronic states."}, "run_times": ["a first look at one charge, with several r²SCAN relaxations side by side, in our DFT code (65 atoms): 421 s on 16 vCPUs (AMD EPYC).", "a stretch of the search, which is many r²SCAN relaxations and elastic bands, in our DFT code, 9 runs (65 to 217 atoms): 1,911 to 6,601 s each on 16 vCPUs (AMD EPYC).", "r²SCAN single point, in our DFT code, 6 runs (65 atoms): 26 to 55 s each on 16 vCPUs (AMD EPYC).", "r²SCAN single point, at the higher cutoff and on the finer mesh, in our DFT code, 3 runs (217 atoms): 340 to 364 s each on 16 vCPUs (AMD EPYC).", "relaxations in r²SCAN and then in HSE06, in our DFT code (65 atoms): 205 s on 16 vCPUs (AMD EPYC).", "elastic bands in r²SCAN and then in HSE06, with their ends' relaxations, in our DFT code, 2 runs (65 atoms): 776 to 1,177 s each on 16 vCPUs (AMD EPYC).", "HSE06 single point, in our DFT code (65 atoms): 206 s on 16 vCPUs (AMD EPYC).", "r²SCAN single points that test a closed shell against spin-polarised states, in our DFT code (217 atoms): 880 s on 16 vCPUs (AMD EPYC).", "r²SCAN and HSE06 single points that test a closed shell against spin-polarised states, in our DFT code, 2 runs (65 atoms): 1,061 to 1,163 s each on 16 vCPUs (AMD EPYC)."]}